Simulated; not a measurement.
{"series": "Capture at the (+3/+2) level of P on an anion's site, in several hosts", "what_changes": "the host", "about": "These values are gathered from the members' own records, and the series may have further members that aren't given here. A pair of members is compared in the methods that have both. The methods disagree on it if two put it in opposite orders, each by more than any stated margin, and it's otherwise too close to tell if one is within that margin. Signs are counted likewise. A percentage is null where the mean size is within the margin. Agreement between methods doesn't show that they're right.", "quantities": [{"quantity": "the level above the valence band, in eV", "methods_and_checks": ["DFT, in supercells of 120 to 224 sites, with the screened hybrid HSE06, r²SCAN with 1/ε∞ of exact exchange (DD-r²SCAN), the middle-range hybrid HISS and plain r²SCAN. Each has its own band edges and its own curves, along the line between the two charges' minima. A small v is a vacancy. HSE06's levels passed their lab check, missing 55 measured ones, mostly in Si, Ge and GaN, by 0.13 eV on average (10% of the gap), while HISS's and r²SCAN's failed it. HSE06's differences within a host missed by 0.14 eV, nearly their own mean size, its only three in oxides were about 0.4 eV too shallow, and no gate oxide or silicon nitride was checked."], "members": [{"member": "P_S in zinc-blende ZnS", "note": "+2 is never the stable charge. Its own record has further notes. In P_S(+3), P has left its site. It's outside the gap in r²SCAN.", "HSE06": 0.1, "DD-r²SCAN": 0.19, "HISS": 0.33}, {"member": "P_N in wurtzite AlN", "note": "Its own record has further notes. It's outside the gap in r²SCAN.", "HSE06": 0.27, "DD-r²SCAN": 0.75, "HISS": 0.66, "r²SCAN": -0.16}, {"member": "P_O in rock-salt MgO", "note": "+2 is never the stable charge. Its own record has further notes. In P_O(+3), P has left its site.", "HSE06": 2.48, "DD-r²SCAN": 3.59, "HISS": 3.18, "r²SCAN": 1.45}, {"member": "P_O in α-quartz SiO₂", "note": "+3 is never the stable charge. Its own record has further notes. In P_O(+3), P has left its site. In P_O(+2), P has left its site.", "HSE06": 1.27, "DD-r²SCAN": 2.69, "HISS": 1.83, "r²SCAN": 0.27}]}, {"quantity": "the mean of the two charges' relaxation energies, in eV", "methods_and_checks": ["DFT, in supercells of 120 to 224 sites, with the screened hybrid HSE06, r²SCAN with 1/ε∞ of exact exchange (DD-r²SCAN), the middle-range hybrid HISS and plain r²SCAN. Each has its own band edges and its own curves, along the line between the two charges' minima. A small v is a vacancy. These missed their lab check: 20 in HSE06, mostly in GaN, were too large by 0.17 eV on average (53% of their mean), as an offset and not a factor, though changes within a host were good to 28%."], "members": [{"member": "P_S in zinc-blende ZnS", "note": "+2 is never the stable charge. Its own record has further notes. In P_S(+3), P has left its site. HSE06's, DD-r²SCAN's and r²SCAN's rest on an extended curve.", "HSE06": 1.72, "DD-r²SCAN": 1.79, "HISS": 1.92}, {"member": "P_N in wurtzite AlN", "note": "Its own record has further notes.", "HSE06": 0.82, "DD-r²SCAN": 0.89, "HISS": 0.94, "r²SCAN": 0.73}, {"member": "P_O in rock-salt MgO", "note": "+2 is never the stable charge. Its own record has further notes. In P_O(+3), P has left its site.", "HSE06": 2.92, "DD-r²SCAN": 3.22, "HISS": 3.24, "r²SCAN": 2.73}, {"member": "P_O in α-quartz SiO₂", "note": "+3 is never the stable charge. Its own record has further notes. In P_O(+3), P has left its site. In P_O(+2), P has left its site.", "HSE06": 2.32, "DD-r²SCAN": 2.53, "HISS": 2.49, "r²SCAN": 2.14}]}, {"quantity": "the classical barrier to capturing an electron, in eV, where the level is in the gap and the curves give one under 2.5", "methods_and_checks": ["DFT, in supercells of 120 to 224 sites, with the screened hybrid HSE06, r²SCAN with 1/ε∞ of exact exchange (DD-r²SCAN), the middle-range hybrid HISS and plain r²SCAN. Each has its own band edges and its own curves, along the line between the two charges' minima. A small v is a vacancy. These missed their lab check: half of 16 in HSE06 were 0.12 to 2.3 eV where the measured activation energy is under 0.09, so a high one doesn't show that the real capture is slow."], "members": [{"member": "P_S in zinc-blende ZnS", "note": "+2 is never the stable charge. Its own record has further notes. In P_S(+3), P has left its site. HSE06's and DD-r²SCAN's rest on an extended curve."}, {"member": "P_N in wurtzite AlN", "note": "Its own record has further notes. HSE06's is over 2.5."}, {"member": "P_O in rock-salt MgO", "note": "+2 is never the stable charge. Its own record has further notes. In P_O(+3), P has left its site. HSE06's, DD-r²SCAN's, HISS's and r²SCAN's rest on an extended curve."}, {"member": "P_O in α-quartz SiO₂", "note": "+3 is never the stable charge. Its own record has further notes. In P_O(+3), P has left its site. In P_O(+2), P has left its site. HSE06's is over 2.5."}]}, {"quantity": "the classical barrier to capturing a hole, in eV, where the level is in the gap and the curves give one under 2.5", "methods_and_checks": ["DFT, in supercells of 120 to 224 sites, with the screened hybrid HSE06, r²SCAN with 1/ε∞ of exact exchange (DD-r²SCAN), the middle-range hybrid HISS and plain r²SCAN. Each has its own band edges and its own curves, along the line between the two charges' minima. A small v is a vacancy. These missed their lab check: half of 16 in HSE06 were 0.12 to 2.3 eV where the measured activation energy is under 0.09, so a high one doesn't show that the real capture is slow."], "members": [{"member": "P_S in zinc-blende ZnS", "note": "+2 is never the stable charge. Its own record has further notes. In P_S(+3), P has left its site."}, {"member": "P_N in wurtzite AlN", "note": "Its own record has further notes.", "HSE06": 0.09, "DD-r²SCAN": 0.0, "HISS": 0.02}, {"member": "P_O in rock-salt MgO", "note": "+2 is never the stable charge. Its own record has further notes. In P_O(+3), P has left its site.", "HSE06": 0.1, "DD-r²SCAN": 0.02, "HISS": 0.02, "r²SCAN": 0.45}, {"member": "P_O in α-quartz SiO₂", "note": "+3 is never the stable charge. Its own record has further notes. In P_O(+3), P has left its site. In P_O(+2), P has left its site.", "HISS": 0.04}]}]}